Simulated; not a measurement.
{"formula": "Ca3Ga2Si3O12", "space_group": "Ia-3d", "property": "shifts of the vibrations at Γ with pressure", "method": {"name": "harmonic modes at Γ, from force constants by perturbation theory in r²SCAN, in cells with 2% less and more volume, with the shape and atoms relaxed", "program": "The DFT code, with our own scripts for the modes and their slopes", "known_error": "In our tests on 14 insulators without moments, half of 62 measured slopes, all under 10 cm⁻¹ per GPa, were met within 0.4, and nine in ten within 1.1."}, "notes": ["A Grüneisen parameter is −d ln ν/d ln V, and a slope is that times the frequency over the bulk modulus, both at zero pressure and 0 K.", "In our tests, two codes' Grüneisen parameters differed by up to 0.15 for lines above 170 cm⁻¹, and mostly by up to 0.4 for those from 90 to 150, and none under 90 was compared. For a line near 90 cm⁻¹ that pressure softens fast, they were −5.9 and −4.4.", "Polar modes are taken at their transverse frequencies.", "The remaining notes are on the crystal's structure and ground state.", "The gap in r²SCAN is typically 20 to 30% too narrow, by our tests."], "values": {"highest_mode_slope_cm-1_per_GPa": 4.9, "highest_mode_gruneisen_parameter": 0.81, "least_gruneisen_parameter_of_modes_from_50_cm-1": 0.5, "modes": [{"frequency_cm-1": 130, "symmetry": "T1u", "allowed_in": "infrared", "gruneisen_parameter": 2.2, "slope_cm-1_per_GPa": 1.8, "kinetic_energy_and_motion": "Ca 44%, Ga 41%"}, {"frequency_cm-1": 133, "symmetry": "T2u", "allowed_in": "neither Raman nor infrared", "gruneisen_parameter": 1.6, "slope_cm-1_per_GPa": 1.3, "kinetic_energy_and_motion": "Ga 44%, Ca 40%"}, {"frequency_cm-1": 149, "symmetry": "T1u", "allowed_in": "infrared", "gruneisen_parameter": 1.4, "slope_cm-1_per_GPa": 1.2, "kinetic_energy_and_motion": "Ga 46%, O 29%"}, {"frequency_cm-1": 156, "symmetry": "T2u", "allowed_in": "neither Raman nor infrared", "gruneisen_parameter": 1.4, "slope_cm-1_per_GPa": 1.3, "kinetic_energy_and_motion": "Ga 54%, Ca 31%"}, {"frequency_cm-1": 157, "symmetry": "A2u", "allowed_in": "neither Raman nor infrared", "gruneisen_parameter": 0.7, "slope_cm-1_per_GPa": 0.7, "kinetic_energy_and_motion": "Ga 48%, O 43%"}, {"frequency_cm-1": 171, "symmetry": "T2g", "allowed_in": "Raman", "gruneisen_parameter": 3.06, "slope_cm-1_per_GPa": 3.2, "kinetic_energy_and_motion": "Ca 83%"}, {"frequency_cm-1": 175, "symmetry": "Eg", "allowed_in": "Raman", "gruneisen_parameter": 0.87, "slope_cm-1_per_GPa": 0.9, "kinetic_energy_and_motion": "Ca 41%, O 38%, Si 21%; shifts SiO₄ groups"}, {"frequency_cm-1": 175, "symmetry": "T1g", "allowed_in": "neither Raman nor infrared", "gruneisen_parameter": 1.56, "slope_cm-1_per_GPa": 1.7, "kinetic_energy_and_motion": "Ca 85%"}, {"frequency_cm-1": 177, "symmetry": "Eu", "allowed_in": "neither Raman nor infrared", "gruneisen_parameter": 1.32, "slope_cm-1_per_GPa": 1.4, "kinetic_energy_and_motion": "Ga 72%, O 16%"}, {"frequency_cm-1": 184, "symmetry": "T1g", "allowed_in": "neither Raman nor infrared", "gruneisen_parameter": 2.45, "slope_cm-1_per_GPa": 2.8, "kinetic_energy_and_motion": "Ca 75%, O 17%"}, {"frequency_cm-1": 186, "symmetry": "A2g", "allowed_in": "neither Raman nor infrared", "gruneisen_parameter": 0.61, "slope_cm-1_per_GPa": 0.7, "kinetic_energy_and_motion": "Ca 44%, O 38%, Si 18%"}, {"frequency_cm-1": 190, "symmetry": "T1u", "allowed_in": "infrared", "gruneisen_parameter": 1.16, "slope_cm-1_per_GPa": 1.4, "kinetic_energy_and_motion": "Ca 58%, O 23%"}, {"frequency_cm-1": 193, "symmetry": "T2u", "allowed_in": "neither Raman nor infrared", "gruneisen_parameter": 0.88, "slope_cm-1_per_GPa": 1.0, "kinetic_energy_and_motion": "Ga 69%, Ca 16%"}, {"frequency_cm-1": 208, "symmetry": "T1u", "allowed_in": "infrared", "gruneisen_parameter": 1.67, "slope_cm-1_per_GPa": 2.1, "kinetic_energy_and_motion": "Ca 52%, Ga 29%"}, {"frequency_cm-1": 212, "symmetry": "A1u", "allowed_in": "neither Raman nor infrared", "gruneisen_parameter": 1.17, "slope_cm-1_per_GPa": 1.5, "kinetic_energy_and_motion": "Ga 87%"}, {"frequency_cm-1": 212, "symmetry": "Eu", "allowed_in": "neither Raman nor infrared", "gruneisen_parameter": 1.36, "slope_cm-1_per_GPa": 1.8, "kinetic_energy_and_motion": "Ga 82%"}, {"frequency_cm-1": 219, "symmetry": "T1g", "allowed_in": "neither Raman nor infrared", "gruneisen_parameter": 2.36, "slope_cm-1_per_GPa": 3.1, "kinetic_energy_and_motion": "O 51%, Si 25%, Ca 24%; shifts SiO₄ groups"}, {"frequency_cm-1": 231, "symmetry": "T2g", "allowed_in": "Raman", "gruneisen_parameter": 2.4, "slope_cm-1_per_GPa": 3.4, "kinetic_energy_and_motion": "O 60%, Si 23%, Ca 17%; shifts SiO₄ groups"}, {"frequency_cm-1": 235, "symmetry": "T2u", "allowed_in": "neither Raman nor infrared", "gruneisen_parameter": 1.15, "slope_cm-1_per_GPa": 1.6, "kinetic_energy_and_motion": "Ga 50%, Ca 30%"}, {"frequency_cm-1": 239, "symmetry": "T2g", "allowed_in": "Raman", "gruneisen_parameter": 1.8, "slope_cm-1_per_GPa": 2.6, "kinetic_energy_and_motion": "Ca 48%, O 45%"}, {"frequency_cm-1": 241, "symmetry": "T1u", "allowed_in": "infrared", "gruneisen_parameter": 1.25, "slope_cm-1_per_GPa": 1.8, "kinetic_energy_and_motion": "Ga 39%, Ca 33%, O 16%"}, {"frequency_cm-1": 260, "symmetry": "T2u", "allowed_in": "neither Raman nor infrared", "gruneisen_parameter": 1.69, "slope_cm-1_per_GPa": 2.7, "kinetic_energy_and_motion": "Ca 44%, O 34%"}, {"frequency_cm-1": 267, "symmetry": "T2g", "allowed_in": "Raman", "gruneisen_parameter": 1.06, "slope_cm-1_per_GPa": 1.7, "kinetic_energy_and_motion": "O 40%, Ca 37%, Si 23%"}, {"frequency_cm-1": 274, "symmetry": "T1u", "allowed_in": "infrared", "gruneisen_parameter": 1.78, "slope_cm-1_per_GPa": 3.0, "kinetic_energy_and_motion": "O 44%, Ga 35%, Si 15%"}, {"frequency_cm-1": 275, "symmetry": "A2u", "allowed_in": "neither Raman nor infrared", "gruneisen_parameter": 1.37, "slope_cm-1_per_GPa": 2.3, "kinetic_energy_and_motion": "Ca 50%, O 46%"}, {"frequency_cm-1": 281, "symmetry": "T1g", "allowed_in": "neither Raman nor infrared", "gruneisen_parameter": 1.66, "slope_cm-1_per_GPa": 2.9, "kinetic_energy_and_motion": "O 59%, Si 37%; shifts SiO₄ groups"}, {"frequency_cm-1": 287, "symmetry": "T1g", "allowed_in": "neither Raman nor infrared", "gruneisen_parameter": 1.48, "slope_cm-1_per_GPa": 2.6, "kinetic_energy_and_motion": "O 62%, Ca 38%"}, {"frequency_cm-1": 287, "symmetry": "T1u", "allowed_in": "infrared", "gruneisen_parameter": 1.96, "slope_cm-1_per_GPa": 3.4, "kinetic_energy_and_motion": "Ga 44%, O 41%"}, {"frequency_cm-1": 290, "symmetry": "Eu", "allowed_in": "neither Raman nor infrared", "gruneisen_parameter": 1.31, "slope_cm-1_per_GPa": 2.3, "kinetic_energy_and_motion": "O 47%, Ca 33%; shifts SiO₄ groups"}, {"frequency_cm-1": 290, "symmetry": "T2u", "allowed_in": "neither Raman nor infrared", "gruneisen_parameter": 1.83, "slope_cm-1_per_GPa": 3.2, "kinetic_energy_and_motion": "O 65%, Si 23%; shifts SiO₄ groups"}, {"frequency_cm-1": 304, "symmetry": "Eg", "allowed_in": "Raman", "gruneisen_parameter": 1.65, "slope_cm-1_per_GPa": 3.1, "kinetic_energy_and_motion": "O 97%; turns SiO₄ groups"}, {"frequency_cm-1": 313, "symmetry": "T2g", "allowed_in": "Raman", "gruneisen_parameter": 1.24, "slope_cm-1_per_GPa": 2.4, "kinetic_energy_and_motion": "O 85%"}, {"frequency_cm-1": 315, "symmetry": "T1g", "allowed_in": "neither Raman nor infrared", "gruneisen_parameter": 1.24, "slope_cm-1_per_GPa": 2.4, "kinetic_energy_and_motion": "O 52%, Ca 47%"}, {"frequency_cm-1": 318, "symmetry": "Eu", "allowed_in": "neither Raman nor infrared", "gruneisen_parameter": 0.78, "slope_cm-1_per_GPa": 1.5, "kinetic_energy_and_motion": "O 43%, Ca 30%, Ga 22%"}, {"frequency_cm-1": 329, "symmetry": "T2u", "allowed_in": "neither Raman nor infrared", "gruneisen_parameter": 1.6, "slope_cm-1_per_GPa": 3.2, "kinetic_energy_and_motion": "O 47%, Ca 21%, Si 19%"}, {"frequency_cm-1": 333, "symmetry": "T1u", "allowed_in": "infrared", "gruneisen_parameter": 1.55, "slope_cm-1_per_GPa": 3.1, "kinetic_energy_and_motion": "O 75%, Ga 16%"}, {"frequency_cm-1": 333, "symmetry": "T2g", "allowed_in": "Raman", "gruneisen_parameter": 1.14, "slope_cm-1_per_GPa": 2.3, "kinetic_energy_and_motion": "O 58%, Si 41%; shifts SiO₄ groups"}, {"frequency_cm-1": 336, "symmetry": "A2u", "allowed_in": "neither Raman nor infrared", "gruneisen_parameter": 1.43, "slope_cm-1_per_GPa": 2.9, "kinetic_energy_and_motion": "Ga 46%, Ca 32%, O 22%"}, {"frequency_cm-1": 343, "symmetry": "A1u", "allowed_in": "neither Raman nor infrared", "gruneisen_parameter": 0.95, "slope_cm-1_per_GPa": 2.0, "kinetic_energy_and_motion": "O 55%, Si 42%; shifts SiO₄ groups"}, {"frequency_cm-1": 345, "symmetry": "T2u", "allowed_in": "neither Raman nor infrared", "gruneisen_parameter": 1.6, "slope_cm-1_per_GPa": 3.4, "kinetic_energy_and_motion": "O 68%, Ga 25%; turns SiO₄ groups"}, {"frequency_cm-1": 356, "symmetry": "T1g", "allowed_in": "neither Raman nor infrared", "gruneisen_parameter": 0.96, "slope_cm-1_per_GPa": 2.1, "kinetic_energy_and_motion": "O 90%; turns SiO₄ groups"}, {"frequency_cm-1": 359, "symmetry": "A2g", "allowed_in": "neither Raman nor infrared", "gruneisen_parameter": 1.74, "slope_cm-1_per_GPa": 3.8, "kinetic_energy_and_motion": "O 50%, Ca 46%"}, {"frequency_cm-1": 359, "symmetry": "Eg", "allowed_in": "Raman", "gruneisen_parameter": 1.22, "slope_cm-1_per_GPa": 2.7, "kinetic_energy_and_motion": "O 79%, Ca 18%; bends SiO₄ groups"}, {"frequency_cm-1": 367, "symmetry": "T1u", "allowed_in": "infrared", "gruneisen_parameter": 0.86, "slope_cm-1_per_GPa": 1.9, "kinetic_energy_and_motion": "O 85%; turns SiO₄ groups"}, {"frequency_cm-1": 368, "symmetry": "T2u", "allowed_in": "neither Raman nor infrared", "gruneisen_parameter": 1.58, "slope_cm-1_per_GPa": 3.6, "kinetic_energy_and_motion": "O 84%; turns SiO₄ groups"}, {"frequency_cm-1": 369, "symmetry": "T2g", "allowed_in": "Raman", "gruneisen_parameter": 1.38, "slope_cm-1_per_GPa": 3.1, "kinetic_energy_and_motion": "O 91%; turns SiO₄ groups"}, {"frequency_cm-1": 370, "symmetry": "A1g", "allowed_in": "Raman", "gruneisen_parameter": 1.67, "slope_cm-1_per_GPa": 3.8, "kinetic_energy_and_motion": "O 100%; turns SiO₄ groups"}, {"frequency_cm-1": 375, "symmetry": "T1g", "allowed_in": "neither Raman nor infrared", "gruneisen_parameter": 1.03, "slope_cm-1_per_GPa": 2.4, "kinetic_energy_and_motion": "O 87%; turns SiO₄ groups"}, {"frequency_cm-1": 376, "symmetry": "Eu", "allowed_in": "neither Raman nor infrared", "gruneisen_parameter": 1.39, "slope_cm-1_per_GPa": 3.2, "kinetic_energy_and_motion": "O 77%, Ca 15%"}, {"frequency_cm-1": 383, "symmetry": "T1u", "allowed_in": "infrared", "gruneisen_parameter": 1.53, "slope_cm-1_per_GPa": 3.6, "kinetic_energy_and_motion": "Ca 48%, O 40%"}, {"frequency_cm-1": 388, "symmetry": "Eg", "allowed_in": "Raman", "gruneisen_parameter": 1.37, "slope_cm-1_per_GPa": 3.2, "kinetic_energy_and_motion": "O 60%, Ca 36%"}, {"frequency_cm-1": 393, "symmetry": "T2u", "allowed_in": "neither Raman nor infrared", "gruneisen_parameter": 1.2, "slope_cm-1_per_GPa": 2.9, "kinetic_energy_and_motion": "O 80%; turns SiO₄ groups"}, {"frequency_cm-1": 416, "symmetry": "Eu", "allowed_in": "neither Raman nor infrared", "gruneisen_parameter": 1.32, "slope_cm-1_per_GPa": 3.4, "kinetic_energy_and_motion": "O 93%"}, {"frequency_cm-1": 426, "symmetry": "A1u", "allowed_in": "neither Raman nor infrared", "gruneisen_parameter": 1.39, "slope_cm-1_per_GPa": 3.6, "kinetic_energy_and_motion": "O 93%; bends SiO₄ groups"}, {"frequency_cm-1": 427, "symmetry": "A2g", "allowed_in": "neither Raman nor infrared", "gruneisen_parameter": 0.96, "slope_cm-1_per_GPa": 2.5, "kinetic_energy_and_motion": "O 83%; bends SiO₄ groups"}, {"frequency_cm-1": 431, "symmetry": "A2u", "allowed_in": "neither Raman nor infrared", "gruneisen_parameter": 0.78, "slope_cm-1_per_GPa": 2.0, "kinetic_energy_and_motion": "O 90%; bends SiO₄ groups"}, {"frequency_cm-1": 443, "symmetry": "T1u", "allowed_in": "infrared", "gruneisen_parameter": 1.1, "slope_cm-1_per_GPa": 3.0, "kinetic_energy_and_motion": "O 96%; bends SiO₄ groups"}, {"frequency_cm-1": 455, "symmetry": "T1g", "allowed_in": "neither Raman nor infrared", "gruneisen_parameter": 0.81, "slope_cm-1_per_GPa": 2.2, "kinetic_energy_and_motion": "O 87%; bends SiO₄ groups"}, {"frequency_cm-1": 458, "symmetry": "T2g", "allowed_in": "Raman", "gruneisen_parameter": 1.16, "slope_cm-1_per_GPa": 3.2, "kinetic_energy_and_motion": "O 92%; bends SiO₄ groups"}, {"frequency_cm-1": 486, "symmetry": "T1g", "allowed_in": "neither Raman nor infrared", "gruneisen_parameter": 0.66, "slope_cm-1_per_GPa": 1.9, "kinetic_energy_and_motion": "O 75%, Si 25%; bends SiO₄ groups"}, {"frequency_cm-1": 487, "symmetry": "T1u", "allowed_in": "infrared", "gruneisen_parameter": 0.74, "slope_cm-1_per_GPa": 2.2, "kinetic_energy_and_motion": "O 71%, Si 24%; bends SiO₄ groups"}, {"frequency_cm-1": 488, "symmetry": "T2u", "allowed_in": "neither Raman nor infrared", "gruneisen_parameter": 0.77, "slope_cm-1_per_GPa": 2.3, "kinetic_energy_and_motion": "O 96%; bends SiO₄ groups"}, {"frequency_cm-1": 499, "symmetry": "T2g", "allowed_in": "Raman", "gruneisen_parameter": 0.54, "slope_cm-1_per_GPa": 1.6, "kinetic_energy_and_motion": "O 78%, Si 21%; bends SiO₄ groups"}, {"frequency_cm-1": 502, "symmetry": "Eg", "allowed_in": "Raman", "gruneisen_parameter": 0.82, "slope_cm-1_per_GPa": 2.5, "kinetic_energy_and_motion": "O 99%; bends SiO₄ groups"}, {"frequency_cm-1": 509, "symmetry": "T1u", "allowed_in": "infrared", "gruneisen_parameter": 0.73, "slope_cm-1_per_GPa": 2.3, "kinetic_energy_and_motion": "O 74%, Si 21%; bends SiO₄ groups"}, {"frequency_cm-1": 518, "symmetry": "Eu", "allowed_in": "neither Raman nor infrared", "gruneisen_parameter": 0.98, "slope_cm-1_per_GPa": 3.1, "kinetic_energy_and_motion": "O 92%; bends SiO₄ groups"}, {"frequency_cm-1": 528, "symmetry": "A1g", "allowed_in": "Raman", "gruneisen_parameter": 0.83, "slope_cm-1_per_GPa": 2.7, "kinetic_energy_and_motion": "O 100%; bends SiO₄ groups"}, {"frequency_cm-1": 547, "symmetry": "T1g", "allowed_in": "neither Raman nor infrared", "gruneisen_parameter": 0.83, "slope_cm-1_per_GPa": 2.8, "kinetic_energy_and_motion": "O 89%; bends SiO₄ groups"}, {"frequency_cm-1": 554, "symmetry": "A2g", "allowed_in": "neither Raman nor infrared", "gruneisen_parameter": 0.56, "slope_cm-1_per_GPa": 1.9, "kinetic_energy_and_motion": "O 67%, Si 32%; bends SiO₄ groups"}, {"frequency_cm-1": 556, "symmetry": "T2u", "allowed_in": "neither Raman nor infrared", "gruneisen_parameter": 0.78, "slope_cm-1_per_GPa": 2.6, "kinetic_energy_and_motion": "O 87%; bends SiO₄ groups"}, {"frequency_cm-1": 558, "symmetry": "T2g", "allowed_in": "Raman", "gruneisen_parameter": 0.76, "slope_cm-1_per_GPa": 2.6, "kinetic_energy_and_motion": "O 91%; bends SiO₄ groups"}, {"frequency_cm-1": 568, "symmetry": "T2u", "allowed_in": "neither Raman nor infrared", "gruneisen_parameter": 0.73, "slope_cm-1_per_GPa": 2.5, "kinetic_energy_and_motion": "O 83%; bends SiO₄ groups"}, {"frequency_cm-1": 576, "symmetry": "Eg", "allowed_in": "Raman", "gruneisen_parameter": 0.5, "slope_cm-1_per_GPa": 1.7, "kinetic_energy_and_motion": "O 76%, Si 22%; bends SiO₄ groups"}, {"frequency_cm-1": 590, "symmetry": "T1u", "allowed_in": "infrared", "gruneisen_parameter": 0.64, "slope_cm-1_per_GPa": 2.3, "kinetic_energy_and_motion": "O 75%, Si 21%; bends SiO₄ groups"}, {"frequency_cm-1": 597, "symmetry": "Eu", "allowed_in": "neither Raman nor infrared", "gruneisen_parameter": 0.6, "slope_cm-1_per_GPa": 2.2, "kinetic_energy_and_motion": "O 75%, Si 20%; bends SiO₄ groups"}, {"frequency_cm-1": 609, "symmetry": "T2g", "allowed_in": "Raman", "gruneisen_parameter": 0.64, "slope_cm-1_per_GPa": 2.4, "kinetic_energy_and_motion": "O 81%, Si 18%; bends SiO₄ groups"}, {"frequency_cm-1": 621, "symmetry": "A1u", "allowed_in": "neither Raman nor infrared", "gruneisen_parameter": 0.73, "slope_cm-1_per_GPa": 2.8, "kinetic_energy_and_motion": "O 83%; bends SiO₄ groups"}, {"frequency_cm-1": 804, "symmetry": "T1g", "allowed_in": "neither Raman nor infrared", "gruneisen_parameter": 1.13, "slope_cm-1_per_GPa": 5.5, "kinetic_energy_and_motion": "O 59%, Si 41%; stretches Si–O antisymmetrically"}, {"frequency_cm-1": 817, "symmetry": "T2g", "allowed_in": "Raman", "gruneisen_parameter": 1.12, "slope_cm-1_per_GPa": 5.6, "kinetic_energy_and_motion": "O 54%, Si 46%; stretches Si–O antisymmetrically"}, {"frequency_cm-1": 822, "symmetry": "Eg", "allowed_in": "Raman", "gruneisen_parameter": 0.84, "slope_cm-1_per_GPa": 4.2, "kinetic_energy_and_motion": "O 100%; stretches Si–O symmetrically"}, {"frequency_cm-1": 825, "symmetry": "T2u", "allowed_in": "neither Raman nor infrared", "gruneisen_parameter": 0.94, "slope_cm-1_per_GPa": 4.8, "kinetic_energy_and_motion": "O 82%, Si 17%; stretches Si–O"}, {"frequency_cm-1": 830, "symmetry": "T1u", "allowed_in": "infrared", "gruneisen_parameter": 1.04, "slope_cm-1_per_GPa": 5.2, "kinetic_energy_and_motion": "O 57%, Si 42%; stretches Si–O antisymmetrically"}, {"frequency_cm-1": 837, "symmetry": "T1g", "allowed_in": "neither Raman nor infrared", "gruneisen_parameter": 0.85, "slope_cm-1_per_GPa": 4.3, "kinetic_energy_and_motion": "O 94%; stretches Si–O symmetrically"}, {"frequency_cm-1": 842, "symmetry": "T2g", "allowed_in": "Raman", "gruneisen_parameter": 1.05, "slope_cm-1_per_GPa": 5.4, "kinetic_energy_and_motion": "O 54%, Si 46%; stretches Si–O antisymmetrically"}, {"frequency_cm-1": 843, "symmetry": "A2u", "allowed_in": "neither Raman nor infrared", "gruneisen_parameter": 0.89, "slope_cm-1_per_GPa": 4.6, "kinetic_energy_and_motion": "O 100%; stretches Si–O symmetrically"}, {"frequency_cm-1": 846, "symmetry": "Eu", "allowed_in": "neither Raman nor infrared", "gruneisen_parameter": 0.84, "slope_cm-1_per_GPa": 4.3, "kinetic_energy_and_motion": "O 97%; stretches Si–O symmetrically"}, {"frequency_cm-1": 847, "symmetry": "T1u", "allowed_in": "infrared", "gruneisen_parameter": 1.04, "slope_cm-1_per_GPa": 5.4, "kinetic_energy_and_motion": "O 59%, Si 40%; stretches Si–O antisymmetrically"}, {"frequency_cm-1": 860, "symmetry": "T2u", "allowed_in": "neither Raman nor infrared", "gruneisen_parameter": 0.96, "slope_cm-1_per_GPa": 5.0, "kinetic_energy_and_motion": "O 65%, Si 34%; stretches Si–O antisymmetrically"}, {"frequency_cm-1": 868, "symmetry": "A1g", "allowed_in": "Raman", "gruneisen_parameter": 0.86, "slope_cm-1_per_GPa": 4.5, "kinetic_energy_and_motion": "O 100%; stretches Si–O symmetrically"}, {"frequency_cm-1": 873, "symmetry": "Eg", "allowed_in": "Raman", "gruneisen_parameter": 1.02, "slope_cm-1_per_GPa": 5.4, "kinetic_energy_and_motion": "O 51%, Si 49%; stretches Si–O antisymmetrically"}, {"frequency_cm-1": 878, "symmetry": "T2u", "allowed_in": "neither Raman nor infrared", "gruneisen_parameter": 0.99, "slope_cm-1_per_GPa": 5.3, "kinetic_energy_and_motion": "O 65%, Si 34%; stretches Si–O antisymmetrically"}, {"frequency_cm-1": 884, "symmetry": "Eu", "allowed_in": "neither Raman nor infrared", "gruneisen_parameter": 0.96, "slope_cm-1_per_GPa": 5.2, "kinetic_energy_and_motion": "O 53%, Si 47%; stretches Si–O antisymmetrically"}, {"frequency_cm-1": 898, "symmetry": "T1u", "allowed_in": "infrared", "gruneisen_parameter": 0.96, "slope_cm-1_per_GPa": 5.3, "kinetic_energy_and_motion": "O 56%, Si 44%; stretches Si–O antisymmetrically"}, {"frequency_cm-1": 919, "symmetry": "T1g", "allowed_in": "neither Raman nor infrared", "gruneisen_parameter": 0.89, "slope_cm-1_per_GPa": 5.0, "kinetic_energy_and_motion": "O 65%, Si 35%; stretches Si–O antisymmetrically"}, {"frequency_cm-1": 961, "symmetry": "A1u", "allowed_in": "neither Raman nor infrared", "gruneisen_parameter": 0.91, "slope_cm-1_per_GPa": 5.3, "kinetic_energy_and_motion": "O 55%, Si 44%; stretches Si–O antisymmetrically"}, {"frequency_cm-1": 972, "symmetry": "A2g", "allowed_in": "neither Raman nor infrared", "gruneisen_parameter": 0.85, "slope_cm-1_per_GPa": 5.0, "kinetic_energy_and_motion": "O 61%, Si 38%; stretches Si–O antisymmetrically"}, {"frequency_cm-1": 998, "symmetry": "T2g", "allowed_in": "Raman", "gruneisen_parameter": 0.81, "slope_cm-1_per_GPa": 4.9, "kinetic_energy_and_motion": "O 59%, Si 40%; stretches Si–O antisymmetrically"}], "bulk_modulus_GPa": 164}, "structure": {"cell": {"a": 11.982}, "sites": [["Ca", "24c", 0.125, 0, 0.25], ["Ga", "16a", 0, 0, 0], ["Si", "24d", 0.375, 0, 0.25], ["O", "96h", 0.0388, 0.0477, 0.6542]], "relaxed_in": "r²SCAN", "starting_structure": "a calculated one from the Materials Project"}, "ground_state": {"method": "r²SCAN", "program": "dft", "energy_above_hull_meV_per_atom": 0, "magnetic_order": "none"}, "notes_on_the_results": {"notes": ["A separate calculation of its harmonic spectrum, by frozen waves, found no imaginary mode at its own wavevectors."]}, "run_times": {"this_property": ["r²SCAN relaxation in a fixed cell, 3 runs (80 atoms, 4×4×4 k-mesh): from 23 s (1 step) to 52 s (4 steps) on 16 vCPUs (AMD EPYC), summing to 1.9 min.", "r²SCAN DFPT Γ-point phonons with their ground state, 3 runs (80 atoms, 3×3×3 k-mesh): 5.4 to 6.0 min each on 16 vCPUs (Intel Xeon), summing to 17 min.", "Together these used 5.0 vCPU-hours."]}}